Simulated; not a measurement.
{"title": "Al(CH₃)₃(g) → Al(CH₃)₂* + CH₃*, at two bonded surface atoms (bare In and bare P) on InP(111)A-2×2", "sort": "dissociative adsorption", "process": "epitaxy on InP from the vapour, or its doping, pretreatment or contamination", "equation": "Al(CH₃)₃(g) → Al(CH₃)₂* + CH₃*", "surface": "InP(111)A-2×2: one In vacancy in each 2×2 unit. It is clean. The site is two bonded surface atoms (In and P), which are bare. In the equation, * marks a group on the surface.", "molecules": ["trimethylaluminium"], "series": [{"series": "dissociative adsorption, as the face changes (reaction: Al(CH₃)₃(g) → Al(CH₃)₂* + CH₃*; crystal: InP; cover of the other sites: none)", "what_changes": "the face", "here": "(111)A-2×2, at two bonded surface atoms (bare In and bare P)"}, {"series": "dissociative adsorption, as the crystal changes (reaction: Al(CH₃)₃(g) → Al(CH₃)₂* + CH₃*; face: (111)A-2×2; cover of the other sites: none; site: two bonded surface atoms)", "what_changes": "the crystal", "here": "InP, at two bonded surface atoms (bare In and bare P)"}, {"series": "dissociative adsorption, as the reaction changes (crystal: InP; face: (111)A-2×2; cover of the other sites: none; at two bonded surface atoms (bare In and bare P))", "what_changes": "the reaction", "here": "Al(CH₃)₃(g) → Al(CH₃)₂* + CH₃*"}], "method": {"slab": "The slab has 8 atomic layers, and was built at the bulk's r²SCAN+rVV10 lattice constants. Its lowest two layers are held, as is the underside's ending of H on three dangling bonds in four. The top's reconstruction and cover were chosen, and weren't tested against others. For this record DFT relaxed all but the 33 held atoms of the slab's 102 (In₄₅P₄₈H₉), in a periodic cell of 14.42 by 14.42 Å at 60° (1.80 nm²) that is 30 Å high.", "dft": "Plane-wave PAW DFT in our DFT code, with a cutoff of 510 eV (around which the plane waves fade out), a 2×2 mesh of k-points shifted from Γ by 0.5 and 0.5 of a step, Gaussian smearing of 0.02 eV and a dipole correction. Each gas is one molecule in a box, at the same cutoff. Structures were converged on r²SCAN+rVV10's own forces, to 0.03 eV/Å unless a doubt says otherwise, by our optimiser, in which a learned potential only chooses the next point. Each energy is then a single point with a search for lower electronic states, magnetic ones included. The values in HSE06-D3(BJ), rev-vdW-DF2, RPBE and ωB97M-V are such single points on r²SCAN+rVV10's structures, and not those methods' own minima or saddles. RPBE has no dispersion term, so can put a state that dispersion binds, as it does a large adsorbed molecule, far too high.", "search": "Paths were searched with the potential PET-MAD (PET-MAD-S 1.6, learned from r²SCAN without spin), with D3(BJ) added. From 2 choices of reacting atoms it relaxed 100 poses with the bonds half made, tried to climb from 8 of them to saddles, and drove the bonds from 10 other starts, and found 15 paths, repeats included. The choices were of these sorts: Al(CH₃)₂ goes to the In atom and CH₃ to the P atom; Al(CH₃)₂ goes to the P atom and CH₃ to the In atom. 2 of the lowest paths were then tried in DFT. The record gives one that runs downhill from the gas if there is one, and otherwise the lowest, preferring those without side reactions. Each saddle has a negative curvature in DFT, and was followed down on both sides. A lower path, or another reaction altogether, may exist. Any barrier between the gas and the path's start wasn't searched for in DFT.", "zero_point_terms": "They are harmonic, from the vibrations of 19 atoms at and around the reacting bonds, with all the others held. Each is for r²SCAN+rVV10's own states, and needn't suit a method whose value is between others.", "warnings": "The optimiser's points go through the program's interface for dynamics, which can warn of a trajectory's energy whenever the search jumps to an unrelated structure. A real change of electronic state at a given structure shows against its single point, and is then listed as a doubt."}, "known_errors": ["This sort of step missed our check against measurements. Against 3 measured activation energies of hydrides' and HCl's sticking on Si(001) and Ge(001), with zero-point terms added and the lowest of our mechanisms for each, r²SCAN+rVV10 was off by 0.33 eV on average (98% of their mean size), and too low in each. On the same structures the error was 0.26 eV (77%) in HSE06-D3(BJ), 0.21 eV (62%) in rev-vdW-DF2, 0.19 eV (57%) in RPBE. An apparent activation energy of sticking is only a rough measure of the saddle's energy from the gas.", "In 94 random steps of this kind, a second search with two to four times the tries found a path more than 0.1 eV lower, or one with no barrier, in 6, where barriers averaged 1.0 eV. Six slower ones hadn't ended, and neither search can find a mechanism that wasn't among its routes.", "On our structures, mostly of non-metals, VASP's single points repeated 133 of r²SCAN+rVV10's barriers to 0.008 eV on average (1% of their mean size), and 159 reaction energies to 0.012 eV (1%). A finer k-mesh moved such values by under 0.01 eV on average (under 1%), and by 0.17 eV at most.", "Energies are electronic ones, extrapolated to no smearing, with no zero-point, thermal or entropy terms and no spin–orbit coupling. They hold for this slab and coverage, and the slab's size wasn't varied for this case."], "doubts": ["Some of these results are doubtful; see the notes after them."], "reacting_bonds": {"site_and_mechanism": "Al(CH₃)₂ goes to the In atom and CH₃ to the P atom", "bonds_to_break": ["Al103–C104"]}, "outcome": "One saddle was found on the path.", "values": [{"quantity": "barrier", "definition": "The energy of the saddle less that of the path's start.", "eV": null}, {"quantity": "saddle's energy from the gas", "definition": "The energy of the saddle less that of the reactants apart. It's negative where the saddle lies below the gas's level.", "eV": null}, {"quantity": "reverse barrier, with further reactions", "definition": "The energy of the saddle less that of the path's end. It isn't that of the equation as written, since other bonds have changed too (in the path's end, P13–Al103 formed).", "eV": null}, {"quantity": "adsorption energy", "definition": "The energy of the path's start less that of the reactants apart. It's negative where the gas binds, before it reacts. Only places near the reacting sites were searched.", "eV": {"r²SCAN+rVV10": -1.07, "HSE06-D3(BJ)": -1.19, "rev-vdW-DF2": -0.8, "RPBE": 0.02, "ωB97M-V": -1.06}, "agreement": "The slab's 4 methods with dispersion agree on the sign, and span 0.39 eV, or 36% of r²SCAN+rVV10's value.", "zero_point_term_to_add_eV": {"r²SCAN+rVV10": 0.05}}, {"quantity": "reaction energy, with further reactions", "definition": "The energy of the path's end less that of the reactants apart. It's negative where the step releases energy. The product is the minimum in which this path ends, and may not be the lowest. It isn't that of the equation as written, since other bonds have changed too (in the path's end, P13–Al103 formed).", "eV": {"r²SCAN+rVV10": -0.84, "HSE06-D3(BJ)": -0.91, "rev-vdW-DF2": -0.7, "RPBE": -0.17, "ωB97M-V": -0.65}, "agreement": "The slab's 4 methods with dispersion agree on the sign, and span 0.26 eV, or 31% of r²SCAN+rVV10's value. RPBE, without dispersion, has the same sign as r²SCAN+rVV10.", "zero_point_term_to_add_eV": {"r²SCAN+rVV10": 0.1}}, {"quantity": "reaction energy to the lowest product found", "definition": "The same equation's energy, to the lowest product of a separate search over sites and conformers, which a learned potential proposed and DFT relaxed. No path to that product was calculated. This case's series take this value. Its route or site, before it relaxed: Al(CH₃)₂ goes to the P atom and CH₃ to the In atom. In it In4 is bonded to C104, P17, P13 and P14; P13 is bonded to Al103, In3, In25 and In4; Al103 is bonded to C112, C108, P13 and P21; C104 is bonded to H106, H105, H107 and In4.", "eV": {"r²SCAN+rVV10": -1.53, "HSE06-D3(BJ)": -1.76, "rev-vdW-DF2": -1.24, "RPBE": -0.46, "ωB97M-V": -1.5}, "agreement": "The slab's 4 methods with dispersion agree on the sign, and span 0.52 eV, or 34% of r²SCAN+rVV10's value. RPBE, without dispersion, has the same sign as r²SCAN+rVV10."}], "notes": ["Where two minima follow each other on the path, the saddle between them wasn't located. They can differ in conformation or in bonding.", "No rate is given, since the barrier or the vibrations that were calculated don't support one."], "states": {"about": "All of these are r²SCAN+rVV10's, unless a key names another method. An atom's number is its place in the cell, and a bonded neighbour is any atom within about 1.3 times the sum of the covalent radii, which at a saddle can be a mere contact. Energies count from the surface before the step, with any arriving gas far away. An imaginary wavenumber is from DFT's curvature along a direction that the optimiser's model gave, so its size is a lower limit. A slab's gap and edges are those of the whole thin slab at its k-points, surface states and underside included, so they aren't the material's own. Those points omit Γ, so they can overstate even the slab's gap, and serve only to compare states. Where a molecule has no bound empty level, its LUMO is a state of its box. The dipole is the whole cell's, and is positive where its positive end is on top.", "in_order": [{"state": "the surface before the step", "is": "a minimum", "bonded_neighbours_Å": {"In4": "P13 2.50, P17 2.50, P14 2.59", "P13": "In3 2.50, In4 2.50, In25 2.60"}, "bader_charges_e": {"In4": 0.82, "P13": -0.75}, "gap_eV": {"r²SCAN+rVV10": 1.49, "HSE06-D3(BJ)": 1.88}, "band_edges_from_the_vacuum_eV": {"r²SCAN+rVV10": {"highest_filled": -4.51, "lowest_empty": -3.02}, "HSE06-D3(BJ)": {"highest_filled": -4.69, "lowest_empty": -2.81}}, "dipole_e_Å": 0.15}, {"state": "the arriving gas", "is": "a molecule of AlC₃H₉", "lengths_Å": {"Al103–C104": 1.95}, "bonded_neighbours_Å": {"Al103": "C112 1.95, C108 1.95, C104 1.95", "C104": "H106 1.09, H107 1.09, H105 1.10, Al103 1.95"}, "bader_charges_e": {"Al103": 2.35, "C104": -0.75}, "homo_lumo_gap_eV": {"r²SCAN+rVV10": 5.76, "HSE06-D3(BJ)": 6.41}}, {"state": "the path's start", "is": "a minimum", "energy_eV": -1.07, "lengths_Å": {"Al103–In4": 3.54, "C104–P13": 3.71, "Al103–C104": 1.96}, "bonded_neighbours_Å": {"In4": "P17 2.50, P13 2.51, P14 2.58", "P13": "In4 2.51, In3 2.54, In25 2.59, Al103 2.52", "Al103": "C104 1.96, C108 1.99, C112 2.06, P13 2.52", "C104": "H106 1.09, H107 1.09, H105 1.10, Al103 1.96"}, "bader_charges_e": {"In4": 0.91, "P13": -1.11, "Al103": 2.36, "C104": -0.72, "sum over the atoms from the gas": 0.05}, "gap_eV": {"r²SCAN+rVV10": 1.52, "HSE06-D3(BJ)": 1.91}, "dipole_e_Å": 0.05, "other_bonds_since_the_reactants": "In3–C112 and P13–Al103 formed"}, {"state": "intermediate 1", "is": "a minimum", "energy_eV": -1.06, "lengths_Å": {"Al103–In4": 3.18, "C104–P13": 3.67, "Al103–C104": 1.96}, "other_bonds_since_the_reactants": "In4–C108 and P13–Al103 formed"}, {"state": "the saddle", "is": "a saddle", "energy_eV": 0.48, "lengths_Å": {"Al103–In4": 3.21, "C104–P13": 2.22, "Al103–C104": 2.16}, "angles_deg": {"C104–Al103–In4": 105, "Al103–C104–P13": 66}, "imaginary_wavenumber_per_cm": 243, "bonded_neighbours_Å": {"In4": "P17 2.53, P14 2.59, P13 2.60, In25 3.07", "P13": "C104 2.22, Al103 2.38, In3 2.56, In4 2.60", "Al103": "C108 1.96, C112 1.96, C104 2.16, P13 2.38", "C104": "H106 1.09, H107 1.09, H105 1.11, Al103 2.16, P13 2.22"}, "bader_charges_e": {"In4": 0.74, "P13": -0.7, "Al103": 2.32, "C104": -0.53, "sum over the atoms from the gas": 0.32}, "gap_eV": {"r²SCAN+rVV10": 1.32, "HSE06-D3(BJ)": 1.71}, "dipole_e_Å": 0.35, "other_bonds_since_the_reactants": "P13–Al103 formed, and P13–In25 parted"}, {"state": "the path's end", "is": "a minimum", "energy_eV": -0.84, "lengths_Å": {"Al103–In4": 3.28, "C104–P13": 1.85, "Al103–C104": 3.8}, "bonded_neighbours_Å": {"In4": "P13 2.59, P17 2.66, P14 2.67, In25 2.80", "P13": "C104 1.85, Al103 2.45, In3 2.55, In4 2.59", "Al103": "C108 1.96, C112 1.98, P13 2.45, P17 2.50", "C104": "H105 1.09, H107 1.09, H106 1.09, P13 1.85"}, "bader_charges_e": {"In4": 0.65, "P13": -0.42, "Al103": 2.31, "C104": -0.5, "sum over the atoms from the gas": 0.36}, "gap_eV": {"r²SCAN+rVV10": 1.31, "HSE06-D3(BJ)": 1.7}, "dipole_e_Å": 0.25, "other_bonds_since_the_reactants": "In4–In25, P13–Al103 and P17–Al103 formed, and P13–In25 parted"}]}, "structures": {"about": "Positions in Å of the reacting groups and the atoms that hold them, with the vacuum along +z. The slab is periodic in its plane, so two bonded atoms may be printed a cell apart. The minima and saddles are r²SCAN+rVV10's.", "the path's start": "In3 13.16 2.26 17.96; In4 9.76 4.21 17.84; P13 10.67 1.89 17.62; P14 7.19 4.18 17.61; P17 10.67 6.54 17.73; In25 10.81 2.02 15.03; Al103 11.01 1.80 20.11; C104 10.61 0.02 20.83; H105 10.54 0.08 21.92; H106 9.66 -0.37 20.45; H107 11.38 -0.72 20.59; C108 9.89 3.32 20.73; H109 9.90 3.32 21.83; H110 10.23 4.33 20.45; H111 8.83 3.23 20.45; C112 12.95 2.31 20.56; H113 13.24 3.36 20.56; H114 12.68 2.09 21.61; H115 13.85 1.70 20.42", "the saddle": "In3 13.08 2.10 17.81; In4 9.78 3.91 17.62; P13 10.68 1.65 18.56; P14 7.19 4.05 17.58; P17 10.63 6.29 17.71; In25 10.82 2.20 15.29; Al103 11.06 3.06 20.45; C104 10.57 0.97 20.67; H105 10.80 1.35 21.68; H106 9.53 0.65 20.67; H107 11.22 0.11 20.51; C108 9.53 4.10 21.10; H109 9.54 4.11 22.20; H110 9.57 5.15 20.78; H111 8.57 3.70 20.78; C112 12.87 3.39 21.11; H113 13.29 4.34 20.76; H114 12.84 3.45 22.21; H115 13.60 2.62 20.85", "the path's end": "In3 13.32 2.24 18.21; In4 9.97 3.50 17.52; P13 11.32 2.91 19.65; P14 7.35 4.03 17.60; P17 10.73 6.05 17.69; In25 10.73 2.15 15.18; Al103 11.00 5.30 20.06; C104 10.55 1.59 20.68; H105 11.21 1.29 21.49; H106 9.62 1.98 21.11; H107 10.31 0.72 20.06; C108 9.28 5.52 20.99; H109 9.35 5.24 22.05; H110 8.97 6.57 20.94; H111 8.49 4.92 20.54; C112 12.61 6.21 20.77; H113 12.57 7.29 20.65; H114 12.61 6.02 21.86; H115 13.60 5.86 20.43"}, "notes_on_the_results": {"doubts": ["At the path's end both halves lie nearest to P13, for the atoms' sizes. So one hasn't wholly moved to its own site, and the way on to there wasn't calculated.", "By the path's end, P13–Al103 formed too. The equation doesn't show that, and the energies include it.", "Another proposed path, which might be lower, came to nothing in DFT. The path has a hump, at which no saddle was found. "]}, "run_times": ["relaxations with the learned potential PET-MAD and D3(BJ) (102 atoms): 43 s on 8 vCPUs (AMD EPYC).", "search for the step's paths with the learned potential PET-MAD and D3(BJ) (115 atoms): 2,924 s on 16 vCPUs (AMD EPYC).", "r²SCAN+rVV10 relaxation in our DFT code, with the learned potential PET-MAD choosing the steps, 7 runs (102 to 115 atoms): 49 to 388 s each on 16 vCPUs (AMD EPYC, Intel Xeon).", "r²SCAN+rVV10 single point in our DFT code, with a search for lower electronic states, 11 runs (102 to 115 atoms): 159 to 516 s each on 16 vCPUs (AMD EPYC, AMD EPYC 9755, Intel Xeon, Intel Xeon 6975P-C).", "r²SCAN+rVV10 relaxation of a molecule in our DFT code, with the learned potential PET-MAD choosing the steps (13 atoms): 23 s on 8 vCPUs (AMD EPYC).", "r²SCAN+rVV10 single point of a molecule in our DFT code, with a search for lower electronic states (13 atoms): 24 s on 8 vCPUs (AMD EPYC).", "r²SCAN+rVV10 search for saddles and their ends in our DFT code, with the learned potential PET-MAD choosing the steps (115 atoms): 6,946 s on 16 vCPUs (AMD EPYC).", "rev-vdW-DF2 single point of a molecule in our DFT code, with a search for lower electronic states (13 atoms): 16 s on 8 vCPUs (AMD EPYC).", "RPBE single point of a molecule in our DFT code, with a search for lower electronic states (13 atoms): 10 s on 8 vCPUs (AMD EPYC).", "HSE06-D3(BJ) single point of a molecule in our DFT code, with a search for lower electronic states (13 atoms): 24 s on 8 vCPUs (AMD EPYC).", "ωB97M-V single point of a molecule in our DFT code, with a search for lower electronic states (13 atoms): 51 s on 8 vCPUs (AMD EPYC).", "rev-vdW-DF2 single point in our DFT code, with a search for lower electronic states, 2 runs (102 to 115 atoms): 98 to 214 s each on 16 vCPUs (AMD EPYC, Intel Xeon).", "RPBE single point in our DFT code, with a search for lower electronic states, 2 runs (102 to 115 atoms): 91 to 210 s each on 16 vCPUs (AMD EPYC).", "HSE06-D3(BJ) single point in our DFT code, with a search for lower electronic states (102 atoms): 28 s on one H200.", "ωB97M-V single point in our DFT code, with a search for lower electronic states (102 atoms): 105 s on one H200.", "rev-vdW-DF2 single points on 3 structures in our DFT code, with a search for lower electronic states (115 atoms): 1,001 s on 16 vCPUs (Intel Xeon).", "RPBE single points on 3 structures in our DFT code, with a search for lower electronic states (115 atoms): 885 s on 16 vCPUs (Intel Xeon).", "HSE06-D3(BJ) single points on 3 structures in our DFT code, with a search for lower electronic states (115 atoms): 98 s on one H100.", "ωB97M-V single points on 3 structures in our DFT code, with a search for lower electronic states (115 atoms): 347 s on one H100.", "r²SCAN+rVV10 force constants by finite differences in our DFT code, 4 runs (102 to 115 atoms): 668 to 6,463 s each on 16 vCPUs (AMD EPYC, Intel Xeon).", "r²SCAN+rVV10 force constants by finite differences in our DFT code (13 atoms): 209 s on 8 vCPUs (AMD EPYC).", "search for the lowest product with the learned potential PET-MAD and D3(BJ) (115 atoms): 379 s on 16 vCPUs (AMD EPYC).", "HSE06-D3(BJ) single point in our DFT code, with a search for lower electronic states (115 atoms): 32 s on one H100.", "ωB97M-V single point in our DFT code, with a search for lower electronic states (115 atoms): 114 s on one H100."]}